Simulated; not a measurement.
{"material": "amorphous Ti₇₁Nb₁₉Zn₁₀ oxide", "family": "optical oxide films and glasses", "design": {"base": "Ti", "second": "Zn", "second_percent": 10, "third": "Nb", "third_percent": 19, "fourth": null, "fourth_percent": 0}, "nominal_atomic_percent": {"Nb": 6.34, "O": 66.61, "Ti": 23.71, "Zn": 3.34}, "method": "One cell of this glass, which learned potentials quenched from the melt and DFT then relaxed. One cell's values scatter about the glass's. Springs kept the hot anions from pairing. So fast a quench leaves more disorder than a real glass has, and the composition may really crystallise or unmix. VASP then calculated the cells in r²SCAN+rVV10 at one k-point, without spin. A cell counts as relaxed if no force is over 0.15 eV/Å. A learned potential proposes how the ions follow a strain or a field, and directions in which it slides are pinned. That can leave one cell's modulus a fifth too high. The moduli are Voigt's averages, an upper bound. Neighbours are counted within 1.32 times the cation's usual distance to its three nearest anions, and their means are over the cations. The mean bond length averages each kind of bond's median. The formation energy is from the elements' crystals and molecules, whose runs had their own cutoff and k-meshes, with no correction. The electrons' responses are plain r²SCAN's. The spectrum is of independent electrons on a finer mesh, with the empty bands raised by HSE06's shift. Tauc's line is fitted where α is 30,000 to 200,000 per cm, and no gap is given where it ends well below the cells' lowest transitions. The index is at 633 nm, from ε∞ in a finite field, with that spectrum's dispersion.", "check_against_measurements": {"summary": "Against measurements on dense films and bulk glasses of oxides and oxynitrides, this method's mean error, and its root-mean-square error in a change, were: density 1% low and 5% (45 cases); Young's modulus 18% low and 21% (29 cases); index 1% high and 3% (34 cases); dielectric constant κ 3% low and 37% (76 cases); Tauc gap 13% low and 23% (31 cases, and 1 with no value). Over amorphous materials of all sorts, they were 1% high and 2% for 50 bond lengths, and 1% high and 13% for 53 coordination numbers. No formation energy or thermal conductivity was compared.", "properties": {"density": {"bar": "met", "least_change_taken_as_resolved": "12%"}, "Young's modulus": {"bar": "missed, with an error in a change of 21% (23% among films), against a bar of 11% and 64% for predicting no change", "least_change_taken_as_resolved": "26%"}, "refractive index": {"bar": "missed, with an error in a change of 4.1% among films, against a bar of 3.5% and 19% for predicting no change", "least_change_taken_as_resolved": "7%"}, "dielectric constant κ": {"bar": "missed, with an error in a change of 37% (45% among films), against a bar of 15% and 90% for predicting no change", "least_change_taken_as_resolved": "57%"}, "Tauc gap": {"bar": "missed, with an error in a change of 23%, against a bar of 9% and 39% for predicting no change", "least_change_taken_as_resolved": "26%"}, "mean bond length": {"bar": "missed, with an error in a change of 2.7% among films, against a bar of 2% and 22% for predicting no change", "least_change_taken_as_resolved": "4%"}, "mean coordination number": {"bar": "missed, with an error in a change of 13% (15% among films), against a bar of 10% and 69% for predicting no change", "least_change_taken_as_resolved": "17%"}}}, "atoms_in_the_cell": {"Nb": 6, "O": 64, "Ti": 23, "Zn": 3}, "density_g_per_cm3": 4.245, "youngs_modulus_gpa": 111.961, "mean_coordination": 5.562, "mean_bond_length_angstrom": 1.957, "formation_energy_ev_per_atom": -3.102, "static_dielectric_constant": 27.989, "refractive_index": 2.366, "tauc_gap_ev": 4.062, "bulk_modulus_gpa": 97.256, "shear_modulus_gpa": 42.794, "electronic_dielectric_constant": 5.274, "hse06_gap_between_levels_at_gamma_ev": 4.179, "failures": [], "structure_from_the_learned_potential": {"cubic_cell_side_angstrom": 10.39, "positions_angstrom": {"Nb": [[10.29, 5.17, 0.971], [9.925, 0.078, 9.534], [0.355, 4.505, 4.252], [0.873, 5.308, 7.876], [9.316, 1.051, 5.052], [5.933, 1.334, 4.933]], "O": [[2.197, 0.41, 3.964], [8.236, 0.78, 8.868], [0.64, 6.647, 4.468], [5.541, 3.2, 4.114], [8.746, 4.392, 0.189], [10.133, 2.162, 9.682], [2.606, 9.145, 1.917], [5.065, 7.355, 8.671], [3.441, 6.518, 2.568], [4.023, 9.289, 10.292], [5.385, 0.968, 2.773], [8.991, 8.555, 10.049], [6.91, 6.664, 0.446], [1.899, 1.519, 1.279], [9.904, 0.973, 3.111], [3.113, 8.223, 4.325], [3.273, 2.956, 5.63], [4.627, 0.088, 5.193], [1.639, 4.1, 0.462], [0.231, 5.78, 9.592], [1.214, 4.62, 5.911], [3.67, 9.521, 7.485], [1.404, 3.289, 8.052], [5.387, 4.582, 9.907], [4.17, 5.561, 5.052], [1.387, 5.189, 2.721], [8.168, 1.169, 1.036], [8.178, 8.681, 2.427], [1.119, 7.163, 1.248], [6.487, 9.377, 0.021], [6.507, 5.987, 3.388], [8.504, 7.455, 5.716], [10.223, 9.578, 7.974], [4.707, 4.287, 7.649], [0.173, 9.907, 0.903], [1.824, 8.258, 9.179], [3.394, 6.243, 0.081], [3.509, 2.507, 9.355], [0.429, 8.745, 3.141], [5.547, 0.827, 8.687], [0.442, 2.606, 4.787], [6.706, 4.7, 5.775], [7.205, 3.259, 8.762], [9.956, 3.63, 2.328], [0.091, 6.78, 7.095], [6.843, 8.921, 7.947], [1.918, 0.785, 6.567], [5.487, 8.208, 2.588], [9.193, 6.443, 1.875], [8.969, 4.846, 4.542], [9.36, 4.375, 7.588], [5.623, 7.883, 5.403], [4.012, 3.733, 1.96], [2.642, 5.872, 7.954], [7.596, 6.208, 8.493], [1.498, 0.561, 9.226], [9.849, 9.763, 5.337], [9.387, 1.824, 6.78], [1.586, 8.701, 6.233], [5.734, 2.235, 6.503], [7.947, 2.297, 4.146], [5.716, 2.119, 0.324], [7.137, 3.522, 2.181], [7.44, 0.195, 5.308]], "Ti": [[2.872, 9.882, 5.329], [1.32, 0.2, 2.359], [1.767, 9.586, 7.875], [2.954, 5.05, 1.528], [5.204, 2.755, 8.777], [5.482, 2.665, 2.06], [8.971, 2.773, 8.313], [4.989, 9.362, 8.669], [1.801, 2.33, 9.959], [7.169, 4.384, 4.066], [4.732, 7.133, 4.176], [8.718, 2.27, 2.338], [2.673, 8.018, 0.29], [4.259, 5.815, 8.824], [6.995, 7.323, 2.179], [7.419, 7.942, 9.373], [4.757, 4.08, 5.798], [1.696, 2.6, 6.319], [9.766, 8.316, 1.661], [1.827, 7.374, 3.134], [6.886, 0.724, 10.128], [10.27, 7.895, 5.622], [7.195, 4.977, 9.785]], "Zn": [[8.167, 5.744, 6.642], [4.569, 9.764, 1.862], [7.153, 8.778, 6.038]]}}, "structure_relaxed_by_dft": {"cubic_cell_side_angstrom": 10.403, "positions_angstrom": {"Nb": [[10.3, 5.183, 0.97], [9.941, 0.089, 9.557], [0.367, 4.512, 4.246], [0.87, 5.325, 7.871], [9.333, 1.057, 5.057], [5.962, 1.336, 4.937]], "O": [[2.201, 0.405, 3.966], [8.248, 0.794, 8.879], [0.659, 6.659, 4.466], [5.558, 3.195, 4.118], [8.756, 4.398, 0.18], [10.139, 2.168, 9.697], [2.593, 9.133, 1.93], [5.05, 7.377, 8.706], [3.434, 6.496, 2.598], [4.014, 9.317, 10.318], [5.401, 0.966, 2.77], [8.994, 8.559, 10.071], [6.904, 6.673, 0.445], [1.884, 1.504, 1.276], [9.916, 0.981, 3.118], [3.126, 8.236, 4.332], [3.282, 2.963, 5.663], [4.642, 0.093, 5.192], [1.644, 4.087, 0.464], [0.251, 5.777, 9.606], [1.218, 4.632, 5.919], [3.663, 9.54, 7.494], [1.379, 3.284, 8.064], [5.388, 4.586, 9.933], [4.197, 5.563, 5.068], [1.381, 5.166, 2.708], [8.188, 1.16, 1.029], [8.174, 8.693, 2.433], [1.117, 7.166, 1.259], [6.478, 9.387, 0.034], [6.515, 6.0, 3.39], [8.53, 7.457, 5.726], [10.23, 9.585, 7.994], [4.745, 4.295, 7.66], [0.168, 9.916, 0.908], [1.817, 8.274, 9.19], [3.395, 6.252, 0.091], [3.511, 2.519, 9.366], [0.413, 8.758, 3.146], [5.555, 0.829, 8.705], [0.456, 2.617, 4.782], [6.729, 4.69, 5.773], [7.218, 3.281, 8.758], [9.952, 3.639, 2.323], [0.122, 6.813, 7.103], [6.839, 8.94, 7.974], [1.916, 0.789, 6.573], [5.464, 8.208, 2.59], [9.194, 6.453, 1.863], [8.989, 4.86, 4.52], [9.368, 4.399, 7.588], [5.652, 7.897, 5.4], [4.012, 3.722, 1.967], [2.655, 5.851, 7.979], [7.605, 6.225, 8.507], [1.486, 0.562, 9.24], [9.881, 9.786, 5.353], [9.437, 1.837, 6.787], [1.594, 8.725, 6.229], [5.758, 2.228, 6.512], [7.957, 2.292, 4.148], [5.746, 2.136, 0.319], [7.149, 3.527, 2.184], [7.471, 0.192, 5.317]], "Ti": [[2.887, 9.903, 5.341], [1.304, 0.206, 2.377], [1.753, 9.61, 7.877], [2.964, 5.047, 1.518], [5.223, 2.763, 8.793], [5.49, 2.665, 2.066], [8.992, 2.778, 8.316], [4.979, 9.376, 8.684], [1.808, 2.349, 9.973], [7.19, 4.396, 4.058], [4.738, 7.142, 4.19], [8.722, 2.273, 2.332], [2.664, 8.031, 0.284], [4.269, 5.812, 8.841], [6.978, 7.342, 2.176], [7.419, 7.949, 9.396], [4.775, 4.076, 5.807], [1.691, 2.612, 6.335], [9.768, 8.323, 1.664], [1.845, 7.405, 3.142], [6.893, 0.716, 10.14], [10.296, 7.917, 5.618], [7.205, 4.981, 9.789]], "Zn": [[8.167, 5.743, 6.648], [4.558, 9.781, 1.866], [7.181, 8.791, 6.065]]}}, "run_times": ["melt and quench on the learned potential PET-MAD-S 1.6 (with VASP's single points, to correct its pressure), 6 runs (96 to 99 atoms): 5,757 to 5,937 s each on 4 vCPUs (AMD EPYC, Intel Xeon).", "r²SCAN+rVV10 relaxation in VASP, 6 runs (96 to 99 atoms): 673 to 10,641 s each on 16 vCPUs (AMD EPYC, Intel Xeon).", "r²SCAN response to a field in VASP, 4 runs (96 to 99 atoms): 1,346 to 3,009 s each on 16 vCPUs (AMD EPYC).", "r²SCAN+rVV10 force constants in VASP, 4 runs (96 to 99 atoms): 1,057 to 1,667 s each on 16 vCPUs (AMD EPYC, Intel Xeon).", "r²SCAN+rVV10 elastic constants in VASP, 6 runs (96 to 99 atoms): 2,626 to 6,649 s each on 16 vCPUs (AMD EPYC, Intel Xeon).", "HSE06 levels in VASP, 4 runs (96 to 99 atoms): 331 to 391 s each on 16 vCPUs (AMD EPYC, Intel Xeon).", "r²SCAN optical spectrum in VASP, 4 runs (96 to 99 atoms): 653 to 876 s each on 16 vCPUs (AMD EPYC)."]}